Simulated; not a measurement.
{"formula": "Hf2ZrSb", "space_group": "Cmcm", "property": "plasma frequency and Fermi velocity", "method": {"name": "r²SCAN", "program": "The DFT code and BoltzTraP2 26.3.1", "known_error": "In our tests on 28 metals, its plasma frequencies missed the measured ones by 13% in the median and were mostly too high, most of all in the magnets Fe and FeSn, at 1.7 and 2.6 times the measured."}, "notes": ["BoltzTraP2 interpolated the bands from 484 irreducible k-points. The sums over the Fermi surface are at 300 K, without spin–orbit coupling. The plasma frequency is Drude's, unscreened. All electrons are taken to have one mean free path λ, which isn't calculated. Correlations that make electrons heavier are left out."], "structure": {"cell": {"a": 3.664, "b": 10.839, "c": 9.07}, "sites": [["Hf", "8f", 0, 0.1328, 0.0325], ["Zr", "4c", 0, 0.4446, 0.25], ["Sb", "4c", 0, 0.7286, 0.25]], "relaxed_in": "r²SCAN", "starting_structure": "a calculated one from the Alexandria database"}, "values": {"plasma_frequency_eV": 3.06, "rms_fermi_velocity_1e5_m_per_s": 3.99, "resistivity_times_mean_free_path_1e-16_ohm_m2": 22.0, "lowest_plasma_frequency_eV": 1.57, "highest_plasma_frequency_eV": 4.55, "resistivity_times_mean_free_path_along_best_axis_1e-16_ohm_m2": 9.97, "resistivity_times_mean_free_path_along_worst_axis_1e-16_ohm_m2": 71.6}, "ground_state": {"method": "r²SCAN", "program": "dft", "energy_above_hull_meV_per_atom": 37, "magnetic_order": "none"}, "notes_on_the_results": {"notes": ["The plasma frequency is 4.55 eV along a, 2.21 along c and 1.57 along b, with a root mean square of 3.06. On their own k-mesh, these sums have 0.51 states per eV and atom at the Fermi level.", "The resistivity times λ is 9.97 × 10⁻¹⁶ Ω m² along a, 45.0 along c and 71.6 along b, with a harmonic mean of 22.0.", "The remaining notes are on the crystal's structure and ground state.", "Another structure of this formula, one from Alexandria in space group P2_1/m, lies 30 meV per atom below the crystal."]}, "run_times": {"this_property": ["r²SCAN single point with band energies (8 atoms, 288 k-points, bands at 88 k-points): 16 s on 4 vCPUs (AMD EPYC).", "r²SCAN single point with band energies, 4 runs (8 atoms, 288 k-points): from 9 s (bands at 201 k-points) to 31 s (bands at 320 k-points) on 16 vCPUs, summing to 82 s.", "BoltzTraP2, band interpolation and Boltzmann transport, 3 runs (8 atoms, 7 bands): from 3 s (88 irreducible k-points) to 4 s (484 irreducible k-points) on 4 vCPUs (AMD EPYC), summing to 10 s.", "Together these used 24 vCPU-minutes."]}}